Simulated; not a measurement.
{"formula": "Ti2NiP", "space_group": "P2_1/m", "property": "Bader charges", "method": {"name": "r²SCAN, with Bader's analysis of the density", "program": "our DFT code", "known_error": "In our tests on over 100 crystals, our DFT code's and VASP's mean charges of an element differed by 0.01 e in the median, and by about 0.3 e at most, in perchlorates, where our DFT code's match a calculation with all the electrons."}, "notes": ["A Bader charge is not an oxidation state: in a salt it's usually smaller, and in an alloy it also counts how the atoms share the space.", "Our own script averages the atoms' charges, and gives any maximum of the density on a bond between two like atoms of a non-metal or metalloid to those atoms.", "Electrons between the atoms, as in an electride, count as an atom's unless the density has a maximum there."], "values": {"mean_charges_e": {"Ti": 1.4, "Ni": -1.22, "P": -1.58}, "mean_basin_volumes_Å3": {"Ti": 10.2, "Ni": 16.2, "P": 18.8}}, "structure": {"cell": {"a": 4.89, "b": 3.462, "c": 6.971, "beta": 109.75}, "sites": [["Ti", "2e", 0.2205, 0.25, 0.4261], ["Ti", "2e", 0.7172, 0.25, 0.9271], ["Ni", "2e", 0.6396, 0.25, 0.2973], ["P", "2e", 0.138, 0.25, 0.7915]], "relaxed_in": "r²SCAN", "starting_structure": "a calculated one from the Alexandria database"}, "ground_state": {"method": "r²SCAN", "program": "our DFT code", "energy_above_hull_meV_per_atom": 38, "magnetic_order": "none"}, "run_times": {"this_property": ["Our DFT code, r²SCAN single point with Bader charges (8 atoms, 756 k-points): 14 s on 16 vCPUs (AMD EPYC)."]}}